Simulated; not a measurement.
{"formula": "Ir3Te8", "space_group": "R-3", "property": "plasma frequency and Fermi velocity", "method": {"name": "r²SCAN+rVV10", "program": "The DFT code and BoltzTraP2 26.3.1", "known_error": "In our tests on 28 metals, its plasma frequencies missed the measured ones by 13% in the median and were mostly too high, most of all in the magnets Fe and FeSn, at 1.7 and 2.6 times the measured."}, "notes": ["BoltzTraP2 interpolated the bands from 342 irreducible k-points. The sums over the Fermi surface are at 300 K, without spin–orbit coupling. The plasma frequency is Drude's, unscreened. All electrons are taken to have one mean free path λ, which isn't calculated. Correlations that make electrons heavier are left out."], "caution": "The crystal's structure or ground state is in some doubt; see the notes after the results.", "values": {"plasma_frequency_eV": 2.43, "rms_fermi_velocity_1e5_m_per_s": 4.17, "resistivity_times_mean_free_path_1e-16_ohm_m2": 36.6, "lowest_plasma_frequency_eV": 1.66, "highest_plasma_frequency_eV": 2.73, "resistivity_times_mean_free_path_along_best_axis_1e-16_ohm_m2": 29.6, "resistivity_times_mean_free_path_along_worst_axis_1e-16_ohm_m2": 69.2}, "structure": {"cell": {"a": 9.196, "c": 11.026}, "sites": [["Ir", "9d", 0.5, 0, 0.5], ["Te", "6c", 0, 0, 0.132], ["Te", "18f", 0.0019, 0.2516, 0.6214]], "relaxed_in": "r²SCAN+rVV10", "starting_structure": "a calculated one from the Materials Project"}, "ground_state": {"method": "r²SCAN+rVV10", "program": "dft", "energy_above_hull_meV_per_atom": 1, "magnetic_order": "none"}, "notes_on_the_results": {"notes": ["The plasma frequency is 2.73 eV in the ab plane and 1.66 along c, with a root mean square of 2.43. On their own k-mesh, these sums have 0.32 states per eV and atom at the Fermi level.", "The resistivity times λ is 29.6 × 10⁻¹⁶ Ω m² in the ab plane and 69.2 along c, with a harmonic mean of 36.6.", "The remaining notes are on the crystal's structure and ground state.", "Learned potentials relaxed some other structures of this formula and put them higher, and DFT didn't calculate them, so one may still be lower."]}, "run_times": {"this_property": ["r²SCAN+rVV10 single point with band energies, 5 runs (11 atoms, 196 k-points): from 11 s (bands at 148 k-points) to 33 s (bands at 320 k-points) on 16 vCPUs (Intel Xeon), summing to 1.9 min.", "BoltzTraP2, band interpolation and Boltzmann transport, 3 runs (11 atoms, 2 bands): from 3 s (46 irreducible k-points) to 5 s (148 irreducible k-points) on 4 vCPUs (Intel Xeon), summing to 11 s.", "Together these used 31 vCPU-minutes."]}}